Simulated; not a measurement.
{"pair": "N–Hf", "atomic_numbers": [7, 72], "series": ["Short-range repulsion between N and another atom", "Short-range repulsion between Hf and another atom"], "about": "The energy of two neutral atoms as they're pushed together, over that of the separate atoms in the same method. It sets how an ion scatters and slows in plasma etching, sputtering and implantation. Each value is that of the lowest electronic state found with the nuclei at rest. A real collision can be too fast to stay in that state, and can eject electrons, and in a solid the neighbours change the last few eV.", "method": "All-electron calculations in PySCF, spin-unrestricted, with scalar relativity (spin-free X2C), Gaussian nuclei, density fitting and no spin–orbit coupling. The basis is Dyall's uncontracted all-electron triple-zeta one, to which we added even-tempered diffuse functions, and d and f functions in its gaps. It has no counterpoise correction. Of the functionals, r²SCAN is the main one, and only ωB97M-V has a term for dispersion.", "search": "At each distance r²SCAN searched the spins and the numbers of filled σ, π, δ and φ orbitals, in the like double-zeta basis, with real orbitals and the symmetry C2v. It moved one electron at a time, tried the neighbouring distances' configurations and orbitals, and tried opposite spins on the two atoms. The other methods ranked up to twelve of its configurations within 2 eV of its lowest, in that basis. Its own lowest few and each of theirs were then run in the triple-zeta basis, where each method gives its lowest. They all start from r²SCAN's orbitals, so they can miss a state that it puts higher or lacks, as where Hartree–Fock would part the two spins further, or slide into another of the same symmetry. No solution's stability was tested, so one may be a saddle point, and too high. For each free atom, up to eight within 2 eV were run in every method. A d-block atom was also run from every high-spin filling of its s and d orbitals, and of their hybrids. Under about 100 eV, Hartree–Fock then made a like search of its own for the pair, and gives the lower of its two results. MP2 and CCSD(T) weren't run on that search's states.", "correlated_methods": "CCSD(T) is unrestricted MP2 in the triple-zeta basis, plus the difference between CCSD(T) and MP2 in the double-zeta one, without its highest empty orbitals. For the pair it's the lowest over the configurations that are lowest in r²SCAN, ωB97M-V or MP2. A run with an amplitude over 0.6 has broken down, and isn't counted, for the pair or for an atom. CCSD(T) also needs the same Hartree–Fock determinant in both bases. So under 100 eV it isn't given where a jump in the difference between their MP2 correlation energies suggests otherwise, as at about 0.2% of points. MP2 and CCSD(T) correlate the outer 31 of the 79 electrons, and are given only at distances where a gap still lies between those and the rest. In MP2 tests of four heavy pairs that freeze shallow shells, that raised the repulsion by up to 4% at 20 to 110 eV, and by up to 16% at a few eV.", "formulas": "ZBL, Kr–C and Molière aren't calculations of this pair. They're the general screened Coulomb formulas that simulators of sputtering and implantation use, with the last two on Firsov's screening length, as in SDTrimSP's manual (Mutzke et al., report IPP 2019-02).", "numerical_checks": "A sample of 89 pairs was searched again, about twice as widely. Atoms with open d shells are the hardest to search, and there is one such atom in 39 of those pairs, and two in 14. Of the sample's 1845 distances, the second search was over 0.05 eV lower at 5 (at worst by 0.08 eV, for Mg–La at 2.2 Å, or 4% of its energy of 2.11 eV), and the first at 4 (at worst by 0.12 eV, for Br–Zr at 2 Å, or 7.1% of its energy of -1.67 eV). At 24 test geometries of 12 pairs, a much finer grid, exact integrals on the same density, and dropping fewer nearly dependent functions each moved r²SCAN's repulsion by at most 0.004 eV, and at most 0.7%.", "lab_check": "This sort of pair hasn't been checked against measurements, which we have only for pairs of noble gases. Pairs of noble gases missed our check against 26 curves of 14 pairs, which were fitted to the scattering of fast beams between 1954 and 1974, and mostly come from one review (Leonas, Sov. Phys. Usp. 15, 266 (1973)). At the middles of those curves, from 0.4 to 78 eV, r²SCAN's closest approach is off by a mean 5.4% (the mark was 5%, the signed mean is +3.7% and the worst 13%), CCSD(T)'s by 5.4% and the ZBL formula's by 9.7%. In its changes between pairs, of a mean 0.61 Å, r²SCAN is off by 21% (the mark was a third), with the right sign in 219 of the 222 over 0.1 Å.", "doubts": ["All the methods lack spin–orbit coupling, which is strong in Hf. In rough tests of six pairs with W, Pt, Pb or Bi (smeared r²SCAN without spin, in the double-zeta basis), it raised the repulsion by 8 to 48% at 2 to 5 eV, and moved it by up to 5% near 35 eV, and by at most 0.6% over 200 eV. So the last few eV are probably too low, and the free atom's spin needn't be the real one's.", "Some of these results are doubtful; see the notes after them."], "free_atoms_in_r²SCAN": {"N": {"spin": 3, "highest_filled_level_eV": -8.89}, "Hf": {"spin": 2, "highest_filled_level_eV": -3.78}}, "energies_eV": [{"distance_Å": 0.2, "r²SCAN": 8008.4, "LDA": 8002.4, "PBE0": 8006.8, "ωB97M-V": 8008.4, "Hartree–Fock": 8003.5, "MP2": 8004.4, "CCSD(T)": 8004.4, "ZBL": 8997.9, "Kr–C": 8474.2, "Molière": 8259.7}, {"distance_Å": 0.25, "r²SCAN": 4872.1, "LDA": 4866.5, "PBE0": 4871.3, "ωB97M-V": 4873.1, "Hartree–Fock": 4869.4, "MP2": 4869.5, "CCSD(T)": 4869.7, "ZBL": 5549.0, "Kr–C": 5233.1, "Molière": 5230.1}, {"distance_Å": 0.3, "r²SCAN": 3167.2, "LDA": 3161.7, "PBE0": 3167.1, "ωB97M-V": 3169.2, "Hartree–Fock": 3167.9, "MP2": 3166.6, "CCSD(T)": 3167.2, "ZBL": 3622.0, "Kr–C": 3420.8, "Molière": 3538.1}, {"distance_Å": 0.35, "r²SCAN": 2127.2, "LDA": 2122.0, "PBE0": 2127.3, "ωB97M-V": 2129.2, "Hartree–Fock": 2129.9, "MP2": 2125.9, "CCSD(T)": 2127.5, "ZBL": 2465.9, "Kr–C": 2328.4, "Molière": 2505.0}, {"distance_Å": 0.4, "r²SCAN": 1464.3, "LDA": 1459.6, "PBE0": 1464.5, "ωB97M-V": 1466.0, "Hartree–Fock": 1467.5, "MP2": 1462.0, "CCSD(T)": 1464.1, "ZBL": 1735.1, "Kr–C": 1634.6, "Molière": 1831.4}, {"distance_Å": 0.45, "r²SCAN": 1035.5, "LDA": 1031.4, "PBE0": 1035.8, "ωB97M-V": 1037.2, "Hartree–Fock": 1038.1, "MP2": 1033.0, "CCSD(T)": 1035.1, "ZBL": 1253.7, "Kr–C": 1176.2, "Molière": 1370.4}, {"distance_Å": 0.5, "r²SCAN": 750.4, "LDA": 746.7, "PBE0": 750.8, "ωB97M-V": 752.2, "Hartree–Fock": 753.5, "MP2": 748.3, "CCSD(T)": 750.3, "ZBL": 925.8, "Kr–C": 864.0, "Molière": 1043.1}, {"distance_Å": 0.6, "r²SCAN": 413.0, "LDA": 409.7, "PBE0": 413.3, "ωB97M-V": 414.5, "Hartree–Fock": 416.7, "MP2": 411.4, "CCSD(T)": 413.2, "ZBL": 531.5, "Kr–C": 489.8, "Molière": 626.7}, {"distance_Å": 0.7, "r²SCAN": 231.6, "LDA": 228.8, "PBE0": 231.9, "ωB97M-V": 233.0, "Hartree–Fock": 235.6, "MP2": 230.4, "CCSD(T)": 232.1, "ZBL": 321.5, "Kr–C": 292.4, "Molière": 389.2}, {"distance_Å": 0.8, "r²SCAN": 130.6, "LDA": 128.0, "PBE0": 130.9, "ωB97M-V": 131.4, "Hartree–Fock": 134.6, "MP2": 129.6, "CCSD(T)": 130.8, "ZBL": 202.1, "Kr–C": 181.5, "Molière": 247.2}, {"distance_Å": 0.9, "r²SCAN": 73.61, "LDA": 71.12, "PBE0": 73.59, "ωB97M-V": 73.89, "Hartree–Fock": 77.14, "MP2": 72.11, "CCSD(T)": 73.45, "ZBL": 130.9, "Kr–C": 116.0, "Molière": 159.6}, {"distance_Å": 1.0, "r²SCAN": 40.49, "LDA": 38.15, "PBE0": 40.35, "ωB97M-V": 40.58, "Hartree–Fock": 44.02, "MP2": 39.16, "CCSD(T)": 40.44, "ZBL": 86.84, "Kr–C": 75.88, "Molière": 104.4}, {"distance_Å": 1.1, "r²SCAN": 21.16, "LDA": 19.02, "PBE0": 21.03, "ωB97M-V": 21.22, "Hartree–Fock": 24.68, "MP2": 20.1, "CCSD(T)": 21.29, "ZBL": 58.81, "Kr–C": 50.47, "Molière": 68.94}, {"distance_Å": 1.2, "r²SCAN": 9.578, "LDA": 7.585, "PBE0": 9.475, "ωB97M-V": 9.674, "Hartree–Fock": 13.18, "MP2": 8.704, "CCSD(T)": 9.831, "ZBL": 40.55, "Kr–C": 34.03, "Molière": 45.92}, {"distance_Å": 1.3, "r²SCAN": 2.506, "LDA": 0.614, "PBE0": 2.449, "ωB97M-V": 2.669, "Hartree–Fock": 6.286, "MP2": 1.731, "CCSD(T)": 2.833, "ZBL": 28.41, "Kr–C": 23.18, "Molière": 30.8}, {"distance_Å": 1.4, "r²SCAN": -1.753, "LDA": -3.578, "PBE0": -1.763, "ωB97M-V": -1.512, "Hartree–Fock": 2.22, "MP2": -2.509, "CCSD(T)": -1.398, "ZBL": 20.21, "Kr–C": 15.93, "Molière": 20.79}, {"distance_Å": 1.5, "r²SCAN": -4.16, "LDA": -5.936, "PBE0": -4.127, "ωB97M-V": -3.838, "Hartree–Fock": -0.019, "MP2": -4.941, "CCSD(T)": -3.812, "ZBL": 14.56, "Kr–C": 11.02, "Molière": 14.1}], "closest_approach": {"about": "The turning point of a head-on collision with that energy in the centre-of-mass frame, by interpolating each method's energies.", "values": [{"energy_eV": 1, "distance_Å": {"r²SCAN": 1.33, "LDA": 1.293, "PBE0": 1.329, "ωB97M-V": 1.334, "Hartree–Fock": 1.432, "MP2": 1.314, "CCSD(T)": 1.337, "ZBL": 2.476, "Kr–C": 2.182, "Molière": 2.208}, "formulas'_errors_in_%_of_r²SCAN's_distance": {"ZBL": 86.3, "Kr–C": 64.1, "Molière": 66.0}, "of_the_methods_but_Hartree–Fock": {"spread_in_%_of_r²SCAN's_distance": 3.3, "against_ZBL": "all stop the atoms closer together"}}, {"energy_eV": 3, "distance_Å": {"r²SCAN": 1.291, "LDA": 1.26, "PBE0": 1.29, "ωB97M-V": 1.294, "Hartree–Fock": 1.379, "MP2": 1.278, "CCSD(T)": 1.297, "ZBL": 2.042, "Kr–C": 1.864, "Molière": 1.909}, "formulas'_errors_in_%_of_r²SCAN's_distance": {"ZBL": 58.1, "Kr–C": 44.4, "Molière": 47.9}, "of_the_methods_but_Hartree–Fock": {"spread_in_%_of_r²SCAN's_distance": 2.9, "against_ZBL": "all stop the atoms closer together"}}, {"energy_eV": 10, "distance_Å": {"r²SCAN": 1.195, "LDA": 1.174, "PBE0": 1.194, "ωB97M-V": 1.196, "Hartree–Fock": 1.24, "MP2": 1.186, "CCSD(T)": 1.198, "ZBL": 1.62, "Kr–C": 1.527, "Molière": 1.589}, "formulas'_errors_in_%_of_r²SCAN's_distance": {"ZBL": 35.5, "Kr–C": 27.7, "Molière": 33.0}, "of_the_methods_but_Hartree–Fock": {"spread_in_%_of_r²SCAN's_distance": 2.0, "against_ZBL": "all stop the atoms closer together"}}, {"energy_eV": 30, "distance_Å": {"r²SCAN": 1.048, "LDA": 1.036, "PBE0": 1.047, "ωB97M-V": 1.048, "Hartree–Fock": 1.067, "MP2": 1.042, "CCSD(T)": 1.048, "ZBL": 1.284, "Kr–C": 1.233, "Molière": 1.307}, "formulas'_errors_in_%_of_r²SCAN's_distance": {"ZBL": 22.6, "Kr–C": 17.6, "Molière": 24.7}, "of_the_methods_but_Hartree–Fock": {"spread_in_%_of_r²SCAN's_distance": 1.1, "against_ZBL": "all stop the atoms closer together"}}, {"energy_eV": 100, "distance_Å": {"r²SCAN": 0.847, "LDA": 0.842, "PBE0": 0.847, "ωB97M-V": 0.848, "Hartree–Fock": 0.853, "MP2": 0.845, "CCSD(T)": 0.847, "ZBL": 0.965, "Kr–C": 0.935, "Molière": 1.01}, "formulas'_errors_in_%_of_r²SCAN's_distance": {"ZBL": 14.0, "Kr–C": 10.4, "Molière": 19.3}, "of_the_methods_but_Hartree–Fock": {"spread_in_%_of_r²SCAN's_distance": 0.6, "against_ZBL": "all stop the atoms closer together"}}, {"energy_eV": 300, "distance_Å": {"r²SCAN": 0.655, "LDA": 0.653, "PBE0": 0.655, "ωB97M-V": 0.656, "Hartree–Fock": 0.657, "MP2": 0.654, "CCSD(T)": 0.655, "ZBL": 0.714, "Kr–C": 0.695, "Molière": 0.757}, "formulas'_errors_in_%_of_r²SCAN's_distance": {"ZBL": 9.1, "Kr–C": 6.1, "Molière": 15.5}, "of_the_methods_but_Hartree–Fock": {"spread_in_%_of_r²SCAN's_distance": 0.4, "against_ZBL": "all stop the atoms closer together"}}, {"energy_eV": 1000, "distance_Å": {"r²SCAN": 0.4553, "LDA": 0.4546, "PBE0": 0.4553, "ωB97M-V": 0.4555, "Hartree–Fock": 0.4557, "MP2": 0.4549, "CCSD(T)": 0.4552, "ZBL": 0.487, "Kr–C": 0.4759, "Molière": 0.508}, "formulas'_errors_in_%_of_r²SCAN's_distance": {"ZBL": 7.0, "Kr–C": 4.5, "Molière": 11.6}, "of_the_methods_but_Hartree–Fock": {"spread_in_%_of_r²SCAN's_distance": 0.2, "against_ZBL": "all stop the atoms closer together"}}, {"energy_eV": 3000, "distance_Å": {"r²SCAN": 0.3066, "LDA": 0.3064, "PBE0": 0.3066, "ωB97M-V": 0.3067, "Hartree–Fock": 0.3067, "MP2": 0.3066, "CCSD(T)": 0.3066, "ZBL": 0.3239, "Kr–C": 0.3166, "Molière": 0.3232}, "formulas'_errors_in_%_of_r²SCAN's_distance": {"ZBL": 5.6, "Kr–C": 3.2, "Molière": 5.4}, "of_the_methods_but_Hartree–Fock": {"spread_in_%_of_r²SCAN's_distance": 0.1, "against_ZBL": "all stop the atoms closer together"}}]}, "momentum_transfer_cross_section": {"about": "The classical scattering integral of 1 − cos θ over the impact area, at that energy in the centre-of-mass frame, by our own quadrature. A calculated curve counts only where it's positive, so the pair's attraction is left out. The nuclear stopping is the energy that the moving atom loses to one at rest, integrated over the impact area, and so is that area times half its loss in a head-on collision. It's for the elements' mean masses, and leaves out electronic stopping.", "values": [{"energy_eV": 100, "area_Å²": {"r²SCAN": 2.62, "LDA": 2.59, "PBE0": 2.62, "ωB97M-V": 2.62, "Hartree–Fock": 2.66, "MP2": 2.6, "CCSD(T)": 2.62, "ZBL": 3.5, "Kr–C": 3.27, "Molière": 3.77}, "formulas'_errors_in_%_of_r²SCAN's_area": {"ZBL": 33.5, "Kr–C": 24.9, "Molière": 44.1}, "nuclear_stopping": {"N on Hf": {"energy_in_the_laboratory_eV": 108, "eV_Å²": {"r²SCAN": 38.1, "ZBL": 50.9}}, "Hf on N": {"energy_in_the_laboratory_eV": 1374, "eV_Å²": {"r²SCAN": 486.0, "ZBL": 648.0}}}}, {"energy_eV": 300, "area_Å²": {"r²SCAN": 1.63, "LDA": 1.62, "PBE0": 1.64, "ωB97M-V": 1.64, "Hartree–Fock": 1.65, "MP2": 1.63, "CCSD(T)": 1.63, "ZBL": 1.98, "Kr–C": 1.87, "Molière": 2.22}, "formulas'_errors_in_%_of_r²SCAN's_area": {"ZBL": 21.4, "Kr–C": 14.6, "Molière": 35.8}, "nuclear_stopping": {"N on Hf": {"energy_in_the_laboratory_eV": 324, "eV_Å²": {"r²SCAN": 71.3, "ZBL": 86.6}}, "Hf on N": {"energy_in_the_laboratory_eV": 4123, "eV_Å²": {"r²SCAN": 909.0, "ZBL": 1100.0}}}}, {"energy_eV": 1000, "area_Å²": {"r²SCAN": 0.841, "LDA": 0.838, "PBE0": 0.841, "ωB97M-V": 0.842, "Hartree–Fock": 0.842, "MP2": 0.839, "CCSD(T)": 0.841, "ZBL": 0.966, "Kr–C": 0.92, "Molière": 1.08}, "formulas'_errors_in_%_of_r²SCAN's_area": {"ZBL": 14.9, "Kr–C": 9.4, "Molière": 27.9}, "nuclear_stopping": {"N on Hf": {"energy_in_the_laboratory_eV": 1078, "eV_Å²": {"r²SCAN": 122.0, "ZBL": 141.0}}, "Hf on N": {"energy_in_the_laboratory_eV": 13743, "eV_Å²": {"r²SCAN": 1560.0, "ZBL": 1790.0}}}}, {"energy_eV": 3000, "area_Å²": {"r²SCAN": 0.402, "LDA": 0.401, "PBE0": 0.402, "ωB97M-V": 0.402, "Hartree–Fock": 0.402, "MP2": 0.402, "CCSD(T)": 0.402, "ZBL": 0.451, "Kr–C": 0.432, "Molière": 0.472}, "formulas'_errors_in_%_of_r²SCAN's_area": {"ZBL": 12.2, "Kr–C": 7.3, "Molière": 17.4}, "nuclear_stopping": {"N on Hf": {"energy_in_the_laboratory_eV": 3235, "eV_Å²": {"r²SCAN": 176.0, "ZBL": 197.0}}, "Hf on N": {"energy_in_the_laboratory_eV": 41229, "eV_Å²": {"r²SCAN": 2240.0, "ZBL": 2510.0}}}}]}, "electronic_states": {"about": "In r²SCAN. The screening is the energy as a share of the bare nuclei's repulsion. The spin is the excess of electrons with one spin over those with the other, or 2S. Where S² is well over S(S + 1), the determinant mixes several spin states, and its spin needn't be the true ground state's. Other methods' spins are given where their lowest configuration's differs. A dipole is positive if the second atom's end is. The next configuration's energy is over the lowest's, and is given only where one that was run lies within 1 eV. It has to differ in its numbers of σ, π, δ or φ electrons, or of doubly filled orbitals.", "values": [{"distance_Å": 0.2, "screening": 0.221, "electrons": "28 σ, 32 π, 15 δ, 4 φ", "spin": 1, "S²": 0.75, "highest_filled_level_eV": -5.75, "dipole_D": 1.01, "next_configuration_eV": 0.13, "starts_tried": 9}, {"distance_Å": 0.25, "screening": 0.168, "electrons": "28 σ, 32 π, 15 δ, 4 φ", "spin": 1, "S²": 0.75, "highest_filled_level_eV": -5.96, "dipole_D": 1.15, "next_configuration_eV": 1.0, "starts_tried": 7}, {"distance_Å": 0.3, "screening": 0.131, "electrons": "28 σ, 32 π, 15 δ, 4 φ", "spin": 1, "S²": 0.75, "highest_filled_level_eV": -5.05, "dipole_D": 1.12, "starts_tried": 7}, {"distance_Å": 0.35, "screening": 0.103, "electrons": "28 σ, 32 π, 15 δ, 4 φ", "spin": 1, "S²": 0.75, "highest_filled_level_eV": -3.81, "dipole_D": 0.58, "starts_tried": 14}, {"distance_Å": 0.4, "screening": 0.0807, "electrons": "28 σ, 32 π, 15 δ, 4 φ", "spin": 1, "S²": 0.75, "highest_filled_level_eV": -2.84, "dipole_D": -0.16, "spin_in_other_methods": {"Hartree–Fock": 3}, "next_configuration_eV": 0.87, "starts_tried": 14}, {"distance_Å": 0.45, "screening": 0.0642, "electrons": "29 σ, 32 π, 14 δ, 4 φ", "spin": 3, "S²": 3.76, "highest_filled_level_eV": -3.6, "dipole_D": -1.58, "spin_in_other_methods": {"LDA": 1, "ωB97M-V": 1, "MP2": 1}, "next_configuration_eV": 0.19, "starts_tried": 17}, {"distance_Å": 0.5, "screening": 0.0517, "electrons": "29 σ, 32 π, 14 δ, 4 φ", "spin": 3, "S²": 3.76, "highest_filled_level_eV": -3.73, "dipole_D": -1.23, "next_configuration_eV": 0.89, "starts_tried": 17}, {"distance_Å": 0.6, "screening": 0.0341, "electrons": "29 σ, 32 π, 14 δ, 4 φ", "spin": 3, "S²": 3.75, "highest_filled_level_eV": -3.82, "dipole_D": -0.58, "starts_tried": 17}, {"distance_Å": 0.7, "screening": 0.0223, "electrons": "29 σ, 32 π, 14 δ, 4 φ", "spin": 3, "S²": 3.75, "highest_filled_level_eV": -3.16, "dipole_D": 0.21, "next_configuration_eV": 0.87, "starts_tried": 18}, {"distance_Å": 0.8, "screening": 0.0144, "electrons": "29 σ, 32 π, 14 δ, 4 φ", "spin": 3, "S²": 3.75, "highest_filled_level_eV": -2.57, "dipole_D": 1.15, "spin_in_other_methods": {"LDA": 1, "PBE0": 1, "ωB97M-V": 1, "CCSD(T)": 1}, "next_configuration_eV": 0.14, "starts_tried": 18}, {"distance_Å": 0.9, "screening": 0.00913, "electrons": "30 σ, 32 π, 13 δ, 4 φ", "spin": 1, "S²": 1.13, "highest_filled_level_eV": -2.65, "dipole_D": 0.74, "spin_in_other_methods": {"Hartree–Fock": 3}, "next_configuration_eV": 0.12, "starts_tried": 18}, {"distance_Å": 1.0, "screening": 0.00558, "electrons": "31 σ, 32 π, 12 δ, 4 φ", "spin": 1, "S²": 0.75, "highest_filled_level_eV": -3.48, "dipole_D": -2.04, "next_configuration_eV": 0.48, "starts_tried": 14}, {"distance_Å": 1.1, "screening": 0.00321, "electrons": "31 σ, 32 π, 12 δ, 4 φ", "spin": 1, "S²": 0.75, "highest_filled_level_eV": -3.68, "dipole_D": -0.99, "next_configuration_eV": 0.95, "starts_tried": 13}, {"distance_Å": 1.2, "screening": 0.00158, "electrons": "31 σ, 32 π, 12 δ, 4 φ", "spin": 1, "S²": 0.75, "highest_filled_level_eV": -3.92, "dipole_D": 0.21, "starts_tried": 39}, {"distance_Å": 1.3, "screening": 0.000449, "electrons": "31 σ, 32 π, 12 δ, 4 φ", "spin": 1, "S²": 0.75, "highest_filled_level_eV": -4.2, "dipole_D": 1.5, "starts_tried": 39}, {"distance_Å": 1.4, "screening": -0.000338, "electrons": "31 σ, 32 π, 12 δ, 4 φ", "spin": 1, "S²": 0.75, "highest_filled_level_eV": -4.5, "dipole_D": 2.7, "starts_tried": 39}, {"distance_Å": 1.5, "screening": -0.00086, "electrons": "31 σ, 32 π, 12 δ, 4 φ", "spin": 1, "S²": 0.76, "highest_filled_level_eV": -4.8, "dipole_D": 3.72, "starts_tried": 40}]}, "convergence_with_the_basis": [{"distance_Å": 0.3, "r²SCAN_eV": {"double_zeta": 3193.3, "triple_zeta": 3167.2, "quadruple_zeta": 3164.3}, "triple_over_quadruple_in_%": 0.1}, {"distance_Å": 0.7, "r²SCAN_eV": {"double_zeta": 237.1, "triple_zeta": 231.6, "quadruple_zeta": 231.0}, "triple_over_quadruple_in_%": 0.3}, {"distance_Å": 1.1, "r²SCAN_eV": {"double_zeta": 21.89, "triple_zeta": 21.16, "quadruple_zeta": 21.0}, "triple_over_quadruple_in_%": 0.7}, {"distance_Å": 1.3, "r²SCAN_eV": {"double_zeta": 2.721, "triple_zeta": 2.506, "quadruple_zeta": 2.461}, "triple_over_quadruple_in_%": 1.8}], "against_VASP": {"about": "How close VASP's PAW files can come. These are other runs than those above: r²SCAN without spin and with Fermi smearing of 0.3 eV, for the pair and its atoms, so that both codes treat spin and occupations alike. The values are free energies. VASP had its PBE-made files, a cubic box of 11 Å and the stated cutoff. Its error is against PySCF with all electrons, and includes those of its frozen cores, its overlapping spheres, its cutoff and its box, and that of PySCF's basis. The box's reached 3.5% in tests with Cs, at 3 eV. VASP's error is given as a percentage only where the all-electron repulsion is over 3 eV. A null is a run that didn't converge or finish, as VASP's may not where its spheres overlap far.", "values": [{"distance_Å": 0.8, "all_electrons_eV": 127.4, "VASP_eV": {"N and Hf at 400 eV": 63.53, "N and Hf_pv at 400 eV": 120.5, "N_h_GW and Hf_sv_GW at 900 eV": 125.1}, "error_in_%": {"N and Hf at 400 eV": -50.1, "N and Hf_pv at 400 eV": -5.5, "N_h_GW and Hf_sv_GW at 900 eV": -1.8}}, {"distance_Å": 0.9, "all_electrons_eV": 70.0, "VASP_eV": {"N and Hf at 400 eV": 39.52, "N and Hf_pv at 400 eV": 72.24, "N_h_GW and Hf_sv_GW at 900 eV": 72.01}, "error_in_%": {"N and Hf at 400 eV": -43.5, "N and Hf_pv at 400 eV": 3.2, "N_h_GW and Hf_sv_GW at 900 eV": 2.9}}, {"distance_Å": 1.0, "all_electrons_eV": 37.07, "VASP_eV": {"N and Hf at 400 eV": 22.95, "N and Hf_pv at 400 eV": 41.36, "N_h_GW and Hf_sv_GW at 900 eV": 39.7}, "error_in_%": {"N and Hf at 400 eV": -38.1, "N and Hf_pv at 400 eV": 11.6, "N_h_GW and Hf_sv_GW at 900 eV": 7.1}}, {"distance_Å": 1.1, "all_electrons_eV": 17.8, "VASP_eV": {"N and Hf at 400 eV": 11.45, "N and Hf_pv at 400 eV": 21.49, "N_h_GW and Hf_sv_GW at 900 eV": 19.84}, "error_in_%": {"N and Hf at 400 eV": -35.7, "N and Hf_pv at 400 eV": 20.7, "N_h_GW and Hf_sv_GW at 900 eV": 11.5}}, {"distance_Å": 1.2, "all_electrons_eV": 6.226, "VASP_eV": {"N and Hf at 400 eV": 3.436, "N and Hf_pv at 400 eV": 8.675, "N_h_GW and Hf_sv_GW at 900 eV": 7.51}, "error_in_%": {"N and Hf at 400 eV": -44.8, "N and Hf_pv at 400 eV": 39.3, "N_h_GW and Hf_sv_GW at 900 eV": 20.6}}, {"distance_Å": 1.3, "all_electrons_eV": -0.835, "VASP_eV": {"N and Hf at 400 eV": -2.043, "N and Hf_pv at 400 eV": 0.486, "N_h_GW and Hf_sv_GW at 900 eV": -0.105}}, {"distance_Å": 1.4, "all_electrons_eV": -5.079, "VASP_eV": {"N and Hf at 400 eV": -5.59, "N and Hf_pv at 400 eV": -4.506, "N_h_GW and Hf_sv_GW at 900 eV": -4.683}}, {"distance_Å": 1.5, "all_electrons_eV": -7.474, "VASP_eV": {"N and Hf at 400 eV": -7.656, "N and Hf_pv at 400 eV": -7.277, "N_h_GW and Hf_sv_GW at 900 eV": -7.269}}, {"distance_Å": 1.6, "all_electrons_eV": -8.643, "VASP_eV": {"N and Hf at 400 eV": -8.665, "N and Hf_pv at 400 eV": -8.588, "N_h_GW and Hf_sv_GW at 900 eV": -8.543}}, {"distance_Å": 1.8, "all_electrons_eV": -8.901, "VASP_eV": {"N and Hf at 400 eV": -8.838, "N and Hf_pv at 400 eV": -8.886, "N_h_GW and Hf_sv_GW at 900 eV": -8.87}}, {"distance_Å": 2.0, "all_electrons_eV": -7.908, "VASP_eV": {"N and Hf at 400 eV": -7.826, "N and Hf_pv at 400 eV": -7.887, "N_h_GW and Hf_sv_GW at 900 eV": -7.879}}]}, "notes_on_the_results": {"doubts": ["At 0.8 Å a coupled-cluster amplitude is over 0.25, so one determinant describes the pair poorly, and MP2 and CCSD(T) are less sure there."]}, "run_times": ["a free atom's levels in PySCF, in r²SCAN and then Hartree–Fock, to choose its frozen core, 2 runs (1 atoms): 2 to 20 s each on 16 vCPUs (AMD EPYC).", "all-electron runs of a free atom in PySCF: a search of its configurations in r²SCAN, and then LDA, PBE0, ωB97M-V, Hartree–Fock, MP2 and CCSD(T), 2 runs (1 atoms): 7 to 361 s each on 16 vCPUs (AMD EPYC).", "all-electron runs of the pair at each distance in PySCF: a search of its configurations in r²SCAN, and then LDA, PBE0, ωB97M-V, Hartree–Fock, MP2 and CCSD(T) (2 atoms): 2,775 s on 32 vCPUs (Intel Xeon).", "a search of the pair's configurations, in all-electron Hartree–Fock in PySCF (2 atoms): 810 s on 16 vCPUs (AMD EPYC).", "all-electron runs of a free atom in PySCF, from each high-spin filling of its s and d orbitals: r²SCAN, LDA, PBE0, ωB97M-V, Hartree–Fock, MP2 and CCSD(T) (1 atoms): 365 s on 16 vCPUs (Intel Xeon).", "all-electron r²SCAN single points without spin in PySCF, of the pair and its atoms (2 atoms): 126 s on 16 vCPUs (AMD EPYC)."]}